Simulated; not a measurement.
{"formula": "AlRhO3", "space_group": "P6_3/mmc", "property": "band gap", "method": {"name": "HSE06, without phonons or spin–orbit coupling, but for the values that name the coupling", "program": "dft"}, "notes": ["If this gap lies between the filled and the empty d levels of Rh, excitations within that shell can absorb light far below it.", "HSE06's band edges were sought on its k-mesh, at points where the ground state's bands lie at or near their edges, and where its own levels pointed to a narrower gap. So a place that symmetry doesn't fix is usually taken from those bands, and is only rough.", "Coordinates of k are in the reciprocal axes of the conventional cell."], "structure": {"cell": {"a": 3.116, "c": 11.757}, "sites": [["Al", "2c", "1/3", "2/3", 0.25], ["Rh", "2a", 0, 0, 0], ["O", "2b", 0, 0, 0.25], ["O", "4f", "1/3", "2/3", 0.0861]], "relaxed_in": "r²SCAN", "starting_structure": "a calculated one from the Materials Project"}, "values": {"band_gap_eV": 3.85, "gap_type": "direct", "valence_top_at": "near k = (0.25, 0, 0)", "conduction_bottom_at": "near k = (0.25, 0, 0)", "least_direct_gap_eV": 3.85, "band_gap_with_spin_orbit_eV": 3.84}, "ground_state": {"method": "r²SCAN", "program": "dft", "energy_above_hull_meV_per_atom": 39, "band_gap_eV": 2.23, "magnetic_order": "none"}, "notes_on_the_results": {"notes": ["The valence bands are as high at a point near k = (0.12, 0, 0), to within 0.01 eV.", "The gap with spin–orbit coupling is HSE06's, less the 0.01 eV that the coupling takes from the gap in r²SCAN on this structure.", "The remaining notes are on the crystal's structure and ground state.", "The crystal lies 39 meV per atom above another structure of this formula, one from our own calculations in space group P6_3/mmc too but with its atoms arranged differently."], "on_the_method": {"known_error": "In our tests on 13 compounds of Ru, Rh or Os without moments, to which it gave under 2.3 eV, HSE06's gap was always wider than the measured one, by 0.35 eV on average."}}, "run_times": {"this_property": ["HSE06 single point with band energies (10 atoms, 128 k-points, bands at 7 k-points): 9 s on 16 vCPUs (AMD EPYC).", "r²SCAN+SOC single point with band energies (10 atoms, 128 k-points, with a search for the band edges over many further k-points): 5 s on 16 vCPUs (AMD EPYC).", "Together these used 3.7 vCPU-minutes.", "Of these, the runs added for a study of the band edges with spin–orbit coupling (methods run: r²SCAN+SOC) used 80 vCPU-seconds.", "A calculation may also rest on runs that weren't added for it."]}}